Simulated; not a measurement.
{"formula": "NH5FeP3O10", "space_group": "C2/c", "property": "band gap and magnetic moments under pressure", "method": {"name": "r²SCAN+U (U = 2.5 eV on Fe), from cells of slightly less and more volume with the shape and atoms relaxed, at 0 K", "program": "dft", "known_error": "In our tests of r²SCAN on nine mostly stiff crystals without moments, the gap's dE/d ln V was on average 1.0 eV from the measured one and its dE/dP 7 meV per GPa, though a soft crystal's error per GPa can be many times that, and those tests say nothing of a magnet's slopes."}, "notes": ["The remaining notes are on the crystal's structure and ground state.", "In our tests on oxides, the gap in r²SCAN with a U missed measured ones by 0.5 eV on average, and was about as often too wide as too narrow.", "r²SCAN+U can choose the wrong magnetic order, or give one to a crystal that really has none."], "caution": "Some of these results are doubtful; see the notes after them.", "structure": {"cell": {"a": 12.204, "b": 8.275, "c": 9.579, "beta": 113.39}, "sites": [["N", "4e", 0, 0.5508, 0.25], ["H", "4c", 0.25, 0.25, 0], ["H", "8f", 0.0092, 0.4771, 0.3392], ["H", "8f", 0.0754, 0.3778, 0.78], ["Fe", "4d", 0.25, 0.25, 0.5], ["P", "4e", 0, 0.1183, 0.25], ["P", "8f", 0.2125, 0.0728, 0.7934], ["O", "8f", 0.0736, 0.2139, 0.3887], ["O", "8f", 0.0812, 0.004, 0.1995], ["O", "8f", 0.1877, 0.2221, 0.8704], ["O", "8f", 0.2121, 0.4474, 0.5945], ["O", "8f", 0.2402, 0.3877, 0.3252]], "relaxed_in": "r²SCAN+U (U = 2.5 eV on Fe)", "starting_structure": "a calculated one from the Materials Project"}, "values": {"gap_slope_with_pressure_meV_per_GPa": null, "gap_slope_with_log_volume_eV": null, "least_direct_gap_slope_with_log_volume_eV": null, "log_moment_slope_with_log_volume": 0.0, "hydrostatic_bulk_modulus_GPa": 63.6}, "ground_state": {"method": "r²SCAN+U", "program": "dft", "energy_above_hull_meV_per_atom": 0, "band_gap_eV": 3.01, "magnetic_order": "antiferromagnetic"}, "notes_on_the_results": {"notes": ["With 2% less and more volume (steps of 0.02 in ln V), and the shape and atoms relaxed, in the same magnetic order, the pressure changes by +1.32 and −1.23 GPa, which is a bulk modulus of 63.6 GPa. Each 1% of volume changes a by 0.51%, b by 0.37% and c by 0.18%, and the angles too.", "The r²SCAN+U gap changes by +53 meV when squeezed and by −69 meV when stretched. Those make no single slope. The squeezed side alone gives a dE/d ln V of −2.63 eV and the stretched side −3.44, and neither counts as a result.", "The least direct gap changes by +47 meV when squeezed and by −68 meV when stretched. Those make no single slope. The squeezed side alone gives a dE/d ln V of −2.33 eV and the stretched side −3.40, and neither counts as a result.", "The integral of the spin density's size, which is 0.25 μB per atom, changes by 0.00% when squeezed and by 0.00% when stretched, so d ln m/d ln V is 0.00.", "Its elastic constants didn't settle whether the structure is mechanically stable, and these results are for it with its symmetry kept."]}, "run_times": {"this_property": ["r²SCAN+U relaxation in a fixed cell, 7 runs (40 atoms, 84 k-points, spin-polarised): from 48 s (2 steps) to 1.9 min (7 steps) on 16 vCPUs (AMD EPYC), summing to 10 min.", "r²SCAN+U single point with band energies, 3 runs (40 atoms, 84 k-points, spin-polarised): from 46 s (bands at 55 k-points) to 50 s (bands at 53 k-points) on 16 vCPUs (AMD EPYC), summing to 2.4 min.", "Together these used 3.4 vCPU-hours."]}}